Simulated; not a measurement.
{"formula": "Ba3GaO4F", "space_group": "I4/mcm", "property": "electric field gradients and quadrupole couplings", "method": {"name": "r²SCAN", "program": "dft", "known_error": "In our tests on 74 crystals, 83 quadrupole couplings of various elements lay typically 10% from the measured ones, and within 25% four times in five, though small ones can be far off."}, "notes": ["The gradients are for atoms at rest. Vzz is the tensor's principal value of largest size. A coupling is the size of eQVzz/h, for the isotope's tabulated quadrupole moment Q (Stone, IAEA, INDC(NDS)-0833, 2021). A site's number counts its element's sites in the structure's order.", "The remaining notes are on the crystal's structure and ground state.", "The gap in r²SCAN is typically 20 to 30% too narrow, by our tests."], "values": {"sites": {"Ba1": {"Vzz_1e21_V_per_m2": 8.66, "asymmetry": 0.0, "isotope": "137Ba", "quadrupole_coupling_size_MHz": 49.4, "highest_NQR_line_MHz": 24.7}, "Ba2": {"Vzz_1e21_V_per_m2": 3.92, "asymmetry": 0.29, "isotope": "137Ba", "quadrupole_coupling_size_MHz": 22.4, "highest_NQR_line_MHz": 11.3}, "Ga": {"Vzz_1e21_V_per_m2": -3.64, "asymmetry": 0.0, "Vzz_axis": "along c", "isotope": "69Ga", "quadrupole_coupling_size_MHz": 15.1, "highest_NQR_line_MHz": 7.53}, "O": {"Vzz_1e21_V_per_m2": 4.76, "asymmetry": 0.54, "isotope": "17O", "quadrupole_coupling_size_MHz": 2.95, "highest_NQR_line_MHz": 0.841}, "F": {"Vzz_1e21_V_per_m2": 1.23, "asymmetry": 0.0}}}, "structure": {"cell": {"a": 7.231, "c": 11.728}, "sites": [["Ba", "4a", 0, 0, 0.25], ["Ba", "8h", 0.1687, 0.6687, 0], ["Ga", "4b", 0, 0.5, 0.25], ["O", "16l", 0.1413, 0.6413, 0.351], ["F", "4c", 0, 0, 0]], "relaxed_in": "r²SCAN", "starting_structure": "a guess, made by putting other elements into another crystal's structure, and relaxing or resizing it with learned potentials"}, "ground_state": {"method": "r²SCAN", "program": "dft", "energy_above_hull_meV_per_atom": 0, "magnetic_order": "none"}, "notes_on_the_results": {"notes": ["By Löwdin's projections, Ga's p orbital along the axis of Vzz holds 0.48 electrons, and the two across it 0.47 each on average. These counts move charge from anions to cations, so they compare only between sites with like neighbours, and to about 0.03 electron. In our tests an imbalance of under 0.2 electron followed the gradient poorly."]}, "run_times": {"this_property": ["r²SCAN single point with electric field gradients (18 atoms, 5×5×5 k-mesh): 10 s on 4 vCPUs (AMD EPYC).", "r²SCAN single point (18 atoms, 5×5×5 k-mesh): 16 s on 4 vCPUs (AMD EPYC).", "Together these used 1.7 vCPU-minutes."]}}